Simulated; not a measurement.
{"formula": "MnO", "space_group": "Fm-3m", "property": "the band gap in LAK, TASK, mTASK or HLE17, semilocal stand-ins for a hybrid", "method": {"name": "a meta-GGA made for gaps, starting from the crystal as relaxed in r²SCAN+U (U = 1.7 eV on Mn)", "program": "VASP 6.6.1", "settings": {"functional": "LAK"}, "run_in": "LAK", "in_general": "Each meta-GGA is self-consistent on the ground state's structure and magnetic order, without spin–orbit coupling. In our tests against measured gaps, mean errors for s–p semiconductors and wide-gap insulators were: TASK +0.1 and −0.5 eV, mTASK +0.4 and +0.5, LAK −0.2 and −2.4, HLE17 −0.3 and −1.7, and r²SCAN −0.6 and −2.5. All were low for oxides with empty d shells, and TASK averaged −0.7 in oxides and fluorides. VASP gives the levels, and our own scripts find the band edges. Any check in GPAW calls Libxc through a wrapper of our own for LAK and HLE17, and makes some of its PAW files afresh."}, "structure": {"cell": {"a": 4.442}, "sites": [["Mn", "4a", 0, 0, 0], ["O", "4b", 0.5, 0.5, 0.5]], "relaxed_in": "r²SCAN+U (U = 1.7 eV on Mn)", "starting_structure": "a measured one from the Crystallography Open Database"}, "values": {"band_gap_in_LAK_in_eV": 1.98, "excess_of_the_least_direct_gap_over_the_band_gap_in_LAK_in_eV": 0.58}, "notes_on_the_results": {"notes": ["Band gap in LAK, by VASP, on the structure and in the magnetic order that r²SCAN+U gave: 1.98 eV, indirect. The least direct gap is 2.56 eV. That is in the zone of the magnetic cell, which is twice as large as the crystal's primitive cell and folds its bands.", "Band gap in r²SCAN+U itself, by our DFT code in the ground state: 2.09 eV, indirect.", "Moments within atomic spheres in LAK: Mn 4.22 μB (r²SCAN+U has 4.25)."]}, "run_times": {"this_calculation": ["VASP, LAK ground state and band-edge search, including its r²SCAN start (4 atoms, 196 k-points, spin-polarised): 2.9 min on 16 vCPUs (AMD EPYC)."]}}